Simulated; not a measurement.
{"formula": "Li5NiMn2O8", "space_group": "C2/m", "property": "relaxed structure and formation energy", "method": {"name": "r²SCAN+U (U = 2.4 eV on Ni and 1.7 eV on Mn)", "program": "dft", "known_error": "On oxides and halides with a U in our tests, it missed measured formation enthalpies by 0.03 eV per atom and volumes by 1% on average. Its competing phases and elements may have used any of our builds. Put on one zero, their energies agreed within 0.13 meV per atom in nine of ten, but about one magnetic run in fifty ended in another state."}, "notes": ["A learned potential took the relaxation's first steps, and DFT finished it. No distortion of lower symmetry was looked for, except any that an order of spins or orbitals brings, so the crystal may be unstable against one.", "The hull is built from a list of measured and predicted phases of these elements, in the same method. Most of those were relaxed by a learned potential and then loosely by DFT, which in a few left the potential's cell as it was.", "The energies of the metals with a U, and of O₂, F₂ and Cl₂, each have a shift that is fitted to measured formation enthalpies.", "A label such as Li1 counts that element's sites, in the structure's order.", "The formation energy is relative to bcc Li, Ni's fitted energy, Mn's fitted energy and O₂'s fitted energy.", "Our list of phases has no other structure of this formula, so none was compared.", "The relaxed crystal is itself among the listed phases, one from the Materials Project.", "In our tests on oxides, the gap in r²SCAN with a U missed measured ones by 0.5 eV on average, and was about as often too wide as too narrow.", "r²SCAN+U can choose the wrong magnetic order, or give one to a crystal that really has none."], "caution": "Some of these results are doubtful; see the notes after them.", "values": {"formation_energy_eV_per_atom": -1.993, "energy_above_hull_meV_per_atom": 34, "band_gap_eV": 1.14, "density_g_per_cm3": 4.17, "volume_Å3_per_atom": 8.25, "magnetic_order": "ferromagnetic", "kind_of_order_is_decided_in_this_method": false, "net_moment_μB_per_formula_unit": 7.0, "dimensions_of_bonding": 3, "is_polar": false, "nearest_neighbours_Å": {"Mn–O": 1.9, "Ni–O": 1.9, "Li–O": 1.99}, "neighbours": {"Li1": "6 O (2 at 1.99 and 4 at 2.12 Å) [LiO₆ octahedron, angles 83 to 97°]", "Li2 and Li3": "6 O at 2.01 to 2.06 Å [LiO₆ octahedron, angles 82 to 98°]", "Li4": "6 O (2 at 2.09, 2 at 2.10 and 2 at 2.21 Å) [LiO₆ octahedron, angles 84 to 96°]", "Ni": "6 O (4 at 1.90 and 2 at 2.12 Å) [NiO₆ octahedron, uneven bonds, angles 83 to 97°]", "Mn": "6 O (2 at 1.90, 2 at 1.91 and 2 at 1.92 Å) [MnO₆ octahedron, angles 85 to 95°]", "O1": "2 Mn at 1.92 Å, 3 Li (1 at 1.99 and 2 at 2.09 Å) and 1 Ni at 2.12 Å", "O2": "2 Mn at 1.91 Å and 4 Li (2 at 2.06 and 2 at 2.10 Å)", "O3": "1 Ni at 1.90 Å, 1 Mn at 1.90 Å and 4 Li at 2.01 to 2.21 Å"}, "shortest_distances_of_other_pairs_Å": {"Li–Li": 2.82, "Li–Ni": 2.82, "Mn–Mn": 2.82, "Li–Mn": 2.85, "Ni–Mn": 2.86}, "lowest_mixture_of_other_formulas": [{"formula": "Li2MnO3", "space_group": "C2/m", "share_of_atoms": 0.75, "formation_energy_eV_per_atom": -2.198, "structure_is_from": "the Materials Project"}, {"formula": "Li2NiO3", "space_group": "C2/m", "share_of_atoms": 0.188, "formation_energy_eV_per_atom": -1.604, "structure_is_from": "the Materials Project"}, {"formula": "NiO", "space_group": "Fm-3m", "share_of_atoms": 0.062, "formation_energy_eV_per_atom": -1.234, "structure_is_from": "the Materials Project"}], "energy_above_that_mixture_meV_per_atom": 34}, "structure": {"cell": {"a": 9.967, "b": 5.638, "c": 5.701, "beta": 124.48}, "sites": [["Li", "2a", 0, 0, 0], ["Li", "2b", 0, 0.5, 0], ["Li", "2c", 0, 0, 0.5], ["Li", "4e", 0.25, 0.25, 0], ["Ni", "2d", 0, 0.5, 0.5], ["Mn", "4f", 0.25, 0.25, 0.5], ["O", "4i", 0.2421, 0, 0.2636], ["O", "4i", 0.2501, 0, 0.7266], ["O", "8j", 0.0191, 0.2631, 0.2838]], "relaxed_in": "r²SCAN+U (U = 2.4 eV on Ni and 1.7 eV on Mn)", "before_relaxation": {"source": "a calculated one from the Materials Project", "space_group": "C2/m", "cell": {"a": 10.116, "b": 5.737, "c": 5.809, "beta": 124.64}, "sites": [["Li", "2a", 0, 0, 0], ["Li", "2b", 0, 0.5, 0], ["Li", "2c", 0, 0, 0.5], ["Li", "4e", 0.25, 0.25, 0], ["Ni", "2d", 0, 0.5, 0.5], ["Mn", "4f", 0.25, 0.25, 0.5], ["O", "4i", 0.2427, 0, 0.265], ["O", "4i", 0.25, 0, 0.7257], ["O", "8j", 0.0182, 0.2634, 0.2831]]}}, "notes_on_the_results": {"notes": ["Through its 6 O, Li1 shares edges with 8 Li and 4 Mn, and corners with 6 Ni. Through their 6 O, Li2 and Li3 each share edges with 6 Li, 2 Ni and 4 Mn, and corners with 6 Li (Li–O–Li 169 to 173°). Through its 6 O, Li4 shares edges with 8 Li, 2 Ni and 2 Mn, and corners with 6 Mn. Through its 6 O, Ni shares edges with 8 Li and 4 Mn, and corners with 6 Li. Through its 6 O, Mn shares edges with 8 Li, 2 Ni and 2 Mn, and corners with 6 Li.", "The magnetic order is undecided, since the lowest states are too close to rank with confidence.", "The gap depends on the order: in r²SCAN+U and on the same k-points, another state, with opposed spins and no net moment, has a gap that is 0.32 eV wider.", "Occupations of the d shells' natural orbitals, out of 1 for each spin, with U = 1.7 eV on Mn and 2.4 eV on Ni: Ni, majority 1.00 × 3, 0.99, 0.64 and minority 1.00, 0.99 × 2, 0.36, 0.21; Mn, majority 1.00, 0.99 × 2, 0.51, 0.46 and minority 0.34, 0.32, 0.16, 0.11 × 2.", "The electrons with a U may settle in several states, and this is the lowest that a search found in this cell.", "Whether the band gap is direct is left open, since the calculated cell is nearly 2 copies of a smaller one, whose bands it folds together."]}, "run_times": {"relaxation_and_ground_state": ["The learned potential PET-OMat, first guess at the structure, which DFT may not use (16 atoms): 10 s on 4 vCPUs (Intel Xeon).", "r²SCAN+U single point, 22 runs: from 5 s (16 atoms, 48 k-points, light settings) to 73 s (16 atoms, 320 k-points, spin-polarised) on 4 vCPUs, summing to 7.9 min.", "r²SCAN+U single point, 3 runs (spin-polarised): from 9 s (16 atoms, 4×4×4 k-mesh) to 23 s (32 atoms, 160 k-points) on 16 vCPUs, summing to 45 s.", "r²SCAN+U search for the lowest filling of the orbitals, 3 runs (16 atoms, spin-polarised, light settings): from 8 s to 47 s (both of those: 3×3×3 k-mesh) on 4 vCPUs, summing to 75 s.", "r²SCAN+U relaxation (16 atoms, 4×4×4 k-mesh, spin-polarised, 6 steps): 28 s on 4 vCPUs (Intel Xeon 6975P-C).", "r²SCAN+U single point with band energies, 2 runs (16 atoms, 320 k-points, spin-polarised): 12 s (bands at 28 k-points) and 13 s (bands at 115 k-points) on 16 vCPUs (AMD EPYC).", "r²SCAN+U single point with band energies (16 atoms, 320 k-points, bands at 15 k-points, spin-polarised): 37 s on 4 vCPUs (Intel Xeon 6975P-C).", "Together these used 60 vCPU-minutes."]}}